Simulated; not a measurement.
{"formula": "K3OAt", "space_group": "Pm-3m", "property": "relaxed structure and formation energy", "method": {"name": "r²SCAN+rVV10", "program": "our DFT code", "known_error": "On compounds with a large volume per atom in our tests, it missed measured formation enthalpies by 0.06 eV per atom and volumes by 1.7% on average."}, "notes": ["A learned potential took the relaxation's first steps, and DFT finished it. No distortion of lower symmetry was looked for, except any that an order of spins or orbitals brings, so the crystal may be unstable against one.", "The values with spin–orbit coupling rest on a further run, with no atom moved. All the others leave it out. In our tests on six compounds, our DFT code and VASP differed by 0.01 eV per atom on average in the coupling's effect on the formation energy.", "The hull is built from a list of measured and predicted phases of these elements, in the same method. Most of those were relaxed by a learned potential and then loosely by DFT, which in a few left the potential's cell as it was.", "The formation energy is relative to bcc K, O₂ molecules and solid At₂ (a calculated form, as the solid has never been made).", "Nearly all the compounds of At from which the hull is built are copies of like elements' compounds, so a missing competing phase is likelier than usual.", "Spin–orbit coupling, left out unless a result names it, is strong in At. In our r²SCAN tests it raised four astatides' formation energies by 0.2 eV per At atom, lowered KAtF₄'s by as much, and narrowed the astatides' gaps by up to 0.9 eV.", "Astatine has no stable isotope, so this crystal is radioactive.", "The gap in r²SCAN+rVV10 is typically 20 to 30% too narrow, by our tests."], "values": {"formation_energy_eV_per_atom": -1.362, "energy_above_hull_meV_per_atom": 0, "band_gap_eV": 1.17, "gap_is_direct": true, "least_direct_gap_eV": 1.17, "density_g_per_cm3": 3.83, "volume_Å3_per_atom": 29.79, "magnetic_order": "none", "formation_energy_with_spin_orbit_eV_per_atom": -1.314, "band_gap_with_spin_orbit_eV": 1.17, "least_direct_gap_with_spin_orbit_eV": 1.17, "dimensions_of_bonding": 3, "is_polar": false, "nearest_neighbours_Å": {"K–O": 2.65, "K–At": 3.75}, "neighbours": {"K": "2 O at 2.65 Å (180° apart), 8 K at 3.75 Å and 4 At at 3.75 Å [KO₂At₄ octahedron]", "O": "6 K at 2.65 Å", "At": "12 K at 3.75 Å"}, "lowest_mixture_of_other_formulas": [{"formula": "K10O3At4", "space_group": "I4/mmm", "share_of_atoms": 0.85, "formation_energy_eV_per_atom": -1.384, "structure_is_by_analogy": true}, {"formula": "K2O", "space_group": "Fm-3m", "share_of_atoms": 0.15, "formation_energy_eV_per_atom": -1.214, "structure_is_from": "the Materials Project"}], "energy_above_that_mixture_meV_per_atom": -3}, "structure": {"cell": {"a": 5.301}, "sites": [["K", "3c", 0, 0.5, 0.5], ["O", "1b", 0.5, 0.5, 0.5], ["At", "1a", 0, 0, 0]], "relaxed_in": "r²SCAN+rVV10", "before_relaxation": {"source": "a guess, made by putting other elements into another crystal's structure, with its cell estimated from like compounds, by learned potentials and a fit to DFT's volumes", "space_group": "Pm-3m", "cell": {"a": 5.343}, "sites": [["K", "3c", 0, 0.5, 0.5], ["O", "1b", 0.5, 0.5, 0.5], ["At", "1a", 0, 0, 0]]}}, "notes_on_the_results": {"notes": ["Another structure of this formula, one built by analogy with a form of Cs₃OI, in space group P6_3/mmc, lies 29 meV per atom above the crystal.", "The relaxed crystal is itself among the listed phases, one built by analogy with a form of K₃OI.", "No moments survive from a start with parallel spins.", "The band gap is direct, at Γ."]}, "run_times": {"relaxation_and_ground_state": ["The learned potential PET-MAD, first guess at the structure, which DFT may not use (5 atoms): 11 s on 4 vCPUs (AMD EPYC).", "Our DFT code, r²SCAN+rVV10 single point, 3 runs (5 atoms): from 6 s (54 k-points) to 13 s (54 k-points, spin-polarised) on 4 vCPUs (AMD EPYC), summing to 26 s.", "Our DFT code, r²SCAN+rVV10 relaxation (5 atoms, 54 k-points, 7 steps): 30 s on 4 vCPUs (AMD EPYC).", "Our DFT code, r²SCAN+rVV10 single point with band energies, 2 runs (5 atoms, 54 k-points): 5 s (bands at 2 k-points) and 8 s (bands at 36 k-points) on 4 vCPUs (AMD EPYC).", "Our DFT code, r²SCAN+rVV10+SOC single point with band energies (5 atoms, 54 k-points, bands at 7 k-points): 23 s on 4 vCPUs (AMD EPYC).", "Together these used 6.9 vCPU-minutes."]}}